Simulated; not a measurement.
{"formula": "Nb6IrPt", "space_group": "Pm-3", "property": "plasma frequency and Fermi velocity", "method": {"name": "r²SCAN", "program": "The DFT code and BoltzTraP2 26.3.1", "known_error": "In our tests on 28 metals, its plasma frequencies missed the measured ones by 13% in the median and were mostly too high, most of all in the magnets Fe and FeSn, at 1.7 and 2.6 times the measured."}, "notes": ["BoltzTraP2 interpolated the bands from 589 irreducible k-points. The sums over the Fermi surface are at 300 K, without spin–orbit coupling. The plasma frequency is Drude's, unscreened. All electrons are taken to have one mean free path λ, which isn't calculated. Correlations that make electrons heavier are left out."], "values": {"plasma_frequency_eV": 3.01, "rms_fermi_velocity_1e5_m_per_s": 2.49, "resistivity_times_mean_free_path_1e-16_ohm_m2": 15.6}, "structure": {"cell": {"a": 5.159}, "sites": [["Nb", "6f", 0.2484, 0, 0.5], ["Ir", "1a", 0, 0, 0], ["Pt", "1b", 0.5, 0.5, 0.5]], "relaxed_in": "r²SCAN", "starting_structure": "a calculated one from the Open Quantum Materials Database"}, "ground_state": {"method": "r²SCAN", "program": "dft", "energy_above_hull_meV_per_atom": 0, "magnetic_order": "none"}, "notes_on_the_results": {"notes": ["On their own k-mesh, these sums have 0.96 states per eV and atom at the Fermi level."]}, "run_times": {"this_property": ["r²SCAN single point with band energies, 2 runs (8 atoms, 432 k-points): 14 s (bands at 90 k-points) and 21 s (bands at 45 k-points) on 4 vCPUs (AMD EPYC).", "r²SCAN single point with band energies, 5 runs (8 atoms, 432 k-points): from 6 s (bands at 320 k-points) to 16 s (bands at 589 k-points) on 16 vCPUs (AMD EPYC), summing to 54 s.", "BoltzTraP2, band interpolation and Boltzmann transport, 4 runs (8 atoms, 7 bands): from 7 s (45 irreducible k-points) to 12 s (589 irreducible k-points) on 4 vCPUs (AMD EPYC), summing to 37 s.", "Together these used 19 vCPU-minutes."]}}